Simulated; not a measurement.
{"formula": "CsPbI3", "space_group": "Pnma", "property": "relaxed structure and ground state", "method": {"name": "r²SCAN-L", "program": "VASP 6.6.1", "in_general": "The crystal is relaxed with density functional theory in VASP, a plane-wave PAW code, using r²SCAN-L, a meta-GGA functional that takes the density's Laplacian in place of the orbitals' kinetic energy, with spin. DFT starts from a learned potential's guess (PET-MAD or PET-OMat) where that lies near the starting structure, and from the starting structure too where the guess goes far. A few collinear magnetic orders are tried wherever a moment survives, and the relaxation keeps the starting symmetry unless such an order lowers it. All this is at 0 K, for perfectly ordered crystals, without zero-point energy, spin–orbit coupling, a Hubbard U or long-range dispersion forces. VASP gives the energies, forces and stresses, and our own optimiser moves the atoms and the cell, with the stress corrected for the finite cutoff. With moments it converges badly in VASP at these settings. In our tests on 16 small magnets a tenth of its runs failed, and only four crystals had a result after four or more hours on 16 CPUs. Four elements that it doesn't take here converged in it to energies that seem too low by over 0.1 eV per atom, and a compound could do the same.", "caveats": ["Spin–orbit coupling, which is left out, may narrow this gap. In our tests on 186 insulators with lead, pooled over methods from PBE and r²SCAN to hybrids and G₀W₀, it took 0.3 eV off the gap in the median, and up to 1.4.", "In our tests this functional took one or more elements, which it isn't run on, to energies that seem too low by over 0.1 eV per atom. A compound could do the same.", "Two forms have this group. This is the yellow one, and the black perovskite is calculated apart."]}, "structure": {"cell": {"a": 10.603, "b": 4.857, "c": 17.954}, "sites": [["Cs", "4c", 0.0826, 0.25, 0.1719], ["Pb", "4c", 0.3382, 0.25, 0.9392], ["I", "4c", 0.2011, 0.25, 0.7869], ["I", "4c", 0.337, 0.25, 0.5025], ["I", "4c", 0.4703, 0.25, 0.1127]], "relaxed_in": "r²SCAN-L", "starting_structure": "a measured one from the Crystallography Open Database", "before_relaxation": {"space_group": "Pnma", "cell": {"a": 10.45, "b": 4.796, "c": 17.76}, "sites": [["Cs", "4c", 0.0843, 0.25, 0.1709], ["Pb", "4c", 0.3397, 0.25, 0.938], ["I", "4c", 0.2009, 0.25, 0.7872], ["I", "4c", 0.3367, 0.25, 0.5016], ["I", "4c", 0.4681, 0.25, 0.1145]]}}, "values": {"volume_Å3_per_atom": 46.23, "density_g_per_cm3": 5.18, "formation_energy_eV_per_atom": -1.174, "band_gap_eV": 2.76, "least_direct_gap_eV": 2.79, "magnetic_order": "none"}, "measured": ["Measured at 295 K: a = 10.450 Å, b = 4.796 Å and c = 17.760 Å (Straus et al., Journal of the American Chemical Society, 2019; COD 4127358). The relaxed volume is 3.9% larger. In the measured cell, the relaxed fractional coordinates put every atom within 0.04 Å of its measured place."], "notes_on_the_results": {"notes": ["Relaxed CsPbI₃: space group Pnma, 20 atoms in the primitive cell, 46.23 Å³ per atom, 5.18 g/cm³", "Neighbours: Cs has 9 I at 3.93 to 4.25 Å. Pb has 6 I at 3.10 to 3.42 Å [PbI₆ octahedron, uneven bonds, angles 84 to 96°]. I1 has 1 Pb at 3.10 Å and 4 Cs (2 at 3.93 and 2 at 3.94 Å). I2 has 2 Pb at 3.26 Å (96° apart) and 3 Cs (2 at 3.99 and 1 at 4.07 Å). I3 has 3 Pb (2 at 3.30 and 1 at 3.42 Å) and 2 Cs at 4.05 and 4.25 Å.", "Formation energy: −1.174 eV per atom, from bcc Cs (space group Im-3m), fcc Pb (space group Fm-3m) and solid I₂ (space group Cmce).", "Magnetism: no moments survive from a start with parallel spins.", "Band gap (r²SCAN-L): 2.76 eV, indirect, from a point near k = (0, 0.16, 0) to the zone-boundary point k = (0.5, 0, 0.5). The least direct gap is 2.79 eV, at a point near k = (0.4, 0, 0). Spin–orbit coupling, which is left out, may narrow this gap. In our tests on 186 insulators with lead, pooled over methods from PBE and r²SCAN to hybrids and G₀W₀, it took 0.3 eV off the gap in the median, and up to 1.4. Here k is in the reciprocal axes of the conventional cell."]}, "run_times": {"this_calculation": ["VASP, r²SCAN-L single point, with its SCF unconverged (20 atoms, 6 k-points, spin-polarised, light settings): 3.2 h on 4 vCPUs (AMD EPYC).", "VASP, check of an input that wasn't run, unfinished: 1 s on 4 vCPUs (Intel Xeon).", "VASP, r²SCAN-L single point (20 atoms, 6 k-points, spin-polarised, light settings): 1.7 h on 4 vCPUs (Intel Xeon).", "The learned potential PET-OMat, finite-difference Hessian to precondition DFT's relaxation, 2 runs (20 atoms): 8 to 13 s each on 4 vCPUs.", "VASP, r²SCAN-L relaxation, 2 runs (20 atoms, 3 steps): 7.7 min (6 k-points) and 14 min (30 k-points) on 16 vCPUs (Intel Xeon).", "VASP, r²SCAN-L single point with band energies (20 atoms, 12 k-points, bands at 93 k-points): 42 min on 16 vCPUs (AMD EPYC).", "Together these used 37 vCPU-hours."]}}